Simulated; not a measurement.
{"formula": "Ba2FeAs2", "space_group": "Ibam", "property": "altermagnetism and spin splitting", "method": {"name": "r²SCAN+rVV10", "program": "dft", "known_error": "Its classing of a given order agreed with a second analysis for all 137 antiferromagnets in our tests, so it is as sure as the calculated order and structure."}, "notes": ["These values belong to the calculated collinear order, which may well not be the real one, and another order would have others.", "The remaining notes are on the crystal's structure and ground state.", "r²SCAN puts the magnetic metals Cr, Fe and Co too low in energy beside many of their compounds, so one that has been made can seem unstable, most of all where that element is among its competing phases.", "r²SCAN+rVV10 can give a metal moments that are too large, or that the real one lacks, and can choose the wrong order."], "caution": "The crystal's structure or ground state is in some doubt; see the notes after the results.", "structure": {"cell": {"a": 6.939, "b": 13.45, "c": 6.353}, "sites": [["Ba", "8j", 0.1885, 0.3583, 0], ["Fe", "4a", 0, 0, 0.25], ["As", "8j", 0.1972, 0.1047, 0]], "relaxed_in": "r²SCAN+rVV10", "starting_structure": "a calculated one from the Open Quantum Materials Database"}, "values": {"is_altermagnet": false, "largest_spin_moment_within_a_sphere_μB": 3.2}, "ground_state": {"method": "r²SCAN+rVV10", "program": "dft", "energy_above_hull_meV_per_atom": 61, "magnetic_order": "antiferromagnetic", "kind_of_order_is_decided_in_this_method": false}, "notes_on_the_results": {"notes": ["In the calculated order, spins are parallel out to 6.94 Å, and opposed in all of the Fe–Fe pairs at 7.57 Å and in none at 7.63 Å. The real crystal's pattern can be another.", "It isn't an altermagnet, since a translation takes one spin's atoms to the other's, which makes the two spins' bands the same at every k-point. None of the orders that were searched is one.", "The remaining notes are on the crystal's structure and ground state.", "The magnetic order is undecided, since the lowest states are too close to rank with confidence.", "The ground state's bands, in r²SCAN+rVV10, touch or overlap only slightly, and that functional can close a real gap."]}}